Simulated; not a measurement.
{"formula": "MgNiRh2", "space_group": "I-4m2", "property": "band gap", "method": {"name": "HSE06, without phonons or spin–orbit coupling", "program": "dft", "known_error": "In our tests HSE06 closed several narrow gaps, of up to 0.3 eV, and an optical one of 0.75 eV. A zero can also be false where the real crystal has a lower symmetry."}, "structure": {"cell": {"a": 3.744, "c": 7.639}, "sites": [["Mg", "2a", 0, 0, 0], ["Ni", "2c", 0, 0.5, 0.25], ["Rh", "2b", 0, 0, 0.5], ["Rh", "2d", 0, 0.5, 0.75]], "relaxed_in": "r²SCAN", "starting_structure": "a calculated one from the Alexandria database"}, "values": {"band_gap_eV": 0.0}, "ground_state": {"method": "r²SCAN", "program": "dft", "energy_above_hull_meV_per_atom": 105, "band_gap_eV": 0.0, "magnetic_order": "none"}, "notes_on_the_results": {"notes": ["The remaining notes are on the crystal's structure and ground state.", "Another structure of this formula, one built by analogy with a form of MgFeRh₂, in space group Fm-3m, lies 25 meV per atom below the crystal."]}, "run_times": {"this_property": ["HSE06 single point with band energies (4 atoms, 245 k-points, bands at 13 k-points): 18 s on 16 vCPUs (Intel Xeon)."]}}